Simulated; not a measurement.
{"formula": "CuNiTe", "space_group": "F-43m", "property": "orbital make-up of the electronic states", "method": {"name": "r²SCAN, with Löwdin's projections of the states", "program": "our DFT code", "known_error": "In our tests on 61 crystals, our DFT code and VASP agreed within 0.05 eV on a centre and 1 point on a share nine times in ten, but another choice of orbitals often changes a share by 10 to 60% of itself, and typically moves a centre by 0.1 eV, or by 0.3 for an early metal's d and 0.7 for a metal's p."}, "notes": ["Our DFT code projects the states on free atoms' orbitals, made orthogonal by Löwdin's method, and our own script averages over energy, so counts and shares are approximate.", "A shell's centre is the mean energy of the middle 80% of its filled states, over all its element's atoms, and its marks are the means around their 10% and 90% points. Its count includes its share of the bonds, so a formally empty shell has one too.", "Energies are from the Fermi level, and states are counted down to −12 eV, or −17 for Te 5s and Te 5p. A shell may have gaps between its marks, so its centre is a mean and needn't be a level. Weight in a distant band can pull a mark far out, and the centre too.", "Densities of states are of both spins, and are converged to about 5%, except beside narrow peaks and in dips. Those at the Fermi level are averaged over about 0.1 eV, so beside a steep edge they take in its tail.", "The rest of the states lies in shells that aren't named, such as most elements' outer s, or in no orbital, as between the atoms. Most metals' empty p shells aren't projected on, so their neighbours' counts and shares take in part of that weight.", "These states are calculated without spin–orbit coupling, which would split Te 5p."], "structure": {"cell": {"a": 5.826}, "sites": [["Cu", "4a", 0, 0, 0], ["Ni", "4c", 0.25, 0.25, 0.25], ["Te", "4b", 0.5, 0.5, 0.5]], "relaxed_in": "r²SCAN", "starting_structure": "a calculated one from the Open Quantum Materials Database"}, "values": {"filled_shells": {"Cu 3d": {"electrons_per_atom": 9.8, "centre_eV": -2.65, "lower_mark_eV": -3.8, "upper_mark_eV": -1.4}, "Ni 3d": {"electrons_per_atom": 9.0, "centre_eV": -1.97, "lower_mark_eV": -3.8, "upper_mark_eV": -0.7}, "Te 5s": {"electrons_per_atom": 1.8, "centre_eV": -12.68, "lower_mark_eV": -13.5, "upper_mark_eV": -7.8}, "Te 5p": {"electrons_per_atom": 4.4, "centre_eV": -4.76, "lower_mark_eV": -6.9, "upper_mark_eV": -1.1}}, "states_at_the_fermi_level_per_eV_per_atom": 0.51, "mean_states_per_eV_per_atom_in_ranges_from_the_fermi_level": {"−1.5 to 0 eV": 1.03, "−0.3 to 0 eV": 0.58, "0 to 0.3 eV": 0.47, "0 to 1.5 eV": 0.25}, "shares_at_the_fermi_level_percent": {"Ni 3d": 42, "Te 5p": 32, "Cu 3d": 14, "Te 5s": 2, "the rest": 10}, "states_at_the_fermi_level_per_eV_per_atom_of_its_element": {"Cu 3d": 0.21, "Ni 3d": 0.63, "Te 5s": 0.037, "Te 5p": 0.48}}, "ground_state": {"method": "r²SCAN", "program": "our DFT code", "energy_above_hull_meV_per_atom": 63, "magnetic_order": "none"}, "notes_on_the_results": {"notes": ["Within 1.5 eV of the Fermi level the density of states, per eV and atom and averaged over about 0.1 eV, is highest (2.91) at the lower end of that range. Within 1.5 eV of the Fermi level it is lowest (0.099) at +1.30 eV."]}, "run_times": {"this_property": ["Our DFT code, r²SCAN single point with density of states (3 atoms, 11×11×11 k-mesh, 20×20×20 k-mesh for the density of states): 15 s on 4 vCPUs (AMD EPYC)."]}}